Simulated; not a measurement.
{"formula": "CaIn4", "space_group": "Imma", "property": "electric field gradients and quadrupole couplings", "method": {"name": "r²SCAN", "program": "dft", "known_error": "In our tests on 74 crystals, 83 quadrupole couplings of various elements lay typically 10% from the measured ones, and within 25% four times in five, though small ones can be far off."}, "notes": ["The gradients are for atoms at rest. Vzz is the tensor's principal value of largest size. A coupling is the size of eQVzz/h, for the isotope's tabulated quadrupole moment Q (Stone, IAEA, INDC(NDS)-0833, 2021). A site's number counts its element's sites in the structure's order.", "Spin–orbit coupling is left out, which can move the gradients at and beside In. In our tests it moved some heavy elements' by next to nothing, and Bi's in Bi₂Se₃ by over half."], "caution": "Some of these results are doubtful; see the notes after them.", "values": {"sites": {"Ca": {"Vzz_1e21_V_per_m2": -0.59, "asymmetry": 0.74, "isotope": "43Ca", "quadrupole_coupling_size_MHz": 0.579, "highest_NQR_line_MHz": 0.117}, "In1": {"Vzz_1e21_V_per_m2": 5.98, "asymmetry": 0.63, "Vzz_axis": "at 50° to its shortest bond (to In)", "isotope": "115In", "quadrupole_coupling_size_MHz": 112, "highest_NQR_line_MHz": 18.0}, "In2": {"Vzz_1e21_V_per_m2": -4.95, "asymmetry": 0.43, "Vzz_axis": "along b (towards a neighbouring Ca)", "isotope": "115In", "quadrupole_coupling_size_MHz": 92.4, "highest_NQR_line_MHz": 15.2}, "In3": {"Vzz_1e21_V_per_m2": 4.79, "asymmetry": 0.95, "Vzz_axis": "towards a neighbouring In", "isotope": "115In", "quadrupole_coupling_size_MHz": 89.5, "highest_NQR_line_MHz": 13.8}}}, "structure": {"cell": {"a": 4.955, "b": 6.664, "c": 15.763}, "sites": [["Ca", "4e", 0, 0.25, 0.3944], ["In", "4a", 0, 0, 0], ["In", "4e", 0, 0.25, 0.6063], ["In", "8h", 0, 0.009, 0.8023]], "relaxed_in": "r²SCAN", "starting_structure": "a calculated one from the Alexandria database"}, "ground_state": {"method": "r²SCAN", "program": "dft", "energy_above_hull_meV_per_atom": 34, "magnetic_order": "none"}, "notes_on_the_results": {"notes": ["By Löwdin's projections, In1's p orbital along the axis of Vzz holds 0.56 electrons, and the two across it 0.70 each on average; In2's p orbital along the axis of Vzz holds 0.68 electrons, and the two across it 0.59 each on average; In3's p orbital along the axis of Vzz holds 0.63 electrons, and the two across it 0.68 each on average. These counts move charge from anions to cations, so they compare only between sites with like neighbours, and to about 0.03 electron. In our tests an imbalance of under 0.2 electron followed the gradient poorly.", "At Ca, a coarser mesh of k-points may change the gradient by up to a quarter, or by 0.04 × 10²¹ V/m² where it is small.", "Where the asymmetry is near 1, Vzz's sign and axis say little.", "The remaining notes are on the crystal's structure and ground state.", "Another structure of this formula, one built by analogy with a form of EuIn₄, in space group C2/m, lies 26 meV per atom below the crystal."]}, "run_times": {"this_property": ["r²SCAN single point with electric field gradients, 2 runs (10 atoms): 16 s (800 k-points) and 23 s (1,600 k-points) on 16 vCPUs (AMD EPYC).", "r²SCAN single point (10 atoms, 320 k-points): 39 s on 4 vCPUs (AMD EPYC).", "Together these used 13 vCPU-minutes."]}}